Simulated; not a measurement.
{"formula": "SrMnB2O5", "space_group": "Pbca", "property": "refractive index and optical absorption", "method": {"name": "r²SCAN+U by independent particles, moved to HSE06's gap, without excitons, local fields, phonons or spin–orbit coupling", "program": "dft", "known_error": "We have no test on magnets, and in our tests on 54 other crystals with direct gaps over 1.2 eV, it missed the refractive index measured below the gap by 3% on average."}, "notes": ["In a magnet one shift for all transitions is crude, and those within an ion's own shell, which colour many such crystals, are missing.", "The onsets share the error of HSE06's gap. We have no test on such salts of divalent manganese, and in our tests on ten ionic halides without moments, to which it gave 4 to 6 eV, HSE06 was 1.1 to 2.6 eV narrower than the measured band gap.", "The remaining notes are on the crystal's structure and ground state.", "In our tests on oxides of divalent Mn or Ni, the gap in r²SCAN with a U was mostly too narrow, by up to 1.8 eV.", "r²SCAN+U can choose the wrong magnetic order, or give one to a crystal that really has none."], "values": {"refractive_index_at_long_wavelengths": 1.71, "electronic_permittivity": 2.94, "refractive_index_at_589_nm": 1.73, "refractive_index_at_589_nm_by_polarisation": {"along a": 1.74, "along b": 1.75, "along c": 1.71}, "birefringence_at_long_wavelengths": 0.037, "birefringence_at_589_nm": 0.038, "abbe_number": 58, "onset_of_direct_absorption_at_1_per_μm_eV": 5.91, "onset_above_band_gap_eV": 0.72, "onset_of_direct_absorption_at_10_per_μm_eV": 6.31, "direct_absorption_at_589_nm_per_μm": 0, "efficiency_of_an_ideal_solar_cell_0.5_μm_thick_by_direct_absorption_percent": 0.0}, "structure": {"cell": {"a": 5.62, "b": 12.585, "c": 11.649}, "sites": [["Sr", "8c", 0.1044, 0.0921, 0.1179], ["Mn", "8c", 0.1305, 0.2355, 0.8674], ["B", "8c", 0.1243, 0.5109, 0.8775], ["B", "8c", 0.1299, 0.1716, 0.6143], ["O", "8c", 0.0045, 0.726, 0.8072], ["O", "8c", 0.0995, 0.0615, 0.6052], ["O", "8c", 0.1177, 0.0902, 0.3366], ["O", "8c", 0.1733, 0.0647, 0.9035], ["O", "8c", 0.2093, 0.7226, 0.5456]], "relaxed_in": "r²SCAN+U (U = 1.7 eV on Mn)", "starting_structure": "a guess, made by putting other elements into another crystal's structure, and relaxing or resizing it with learned potentials"}, "ground_state": {"method": "r²SCAN+U", "program": "dft", "energy_above_hull_meV_per_atom": 0, "magnetic_order": "antiferromagnetic"}, "notes_on_the_results": {"notes": ["Every transition is moved up by 0.98 eV, which makes the least direct gap 5.20 eV, as in HSE06. That is also its band gap, to within 0.02 eV.", "The transition across r²SCAN+U's least direct gap, at Γ, is forbidden or nearly so: its Kane energy 2|p|²/m is under 0.01 eV. The first transition at that point whose mean Kane energy is 1 eV or more lies 1.96 eV higher.", "Direct absorption that is under 1 per μm, but can still matter in a thick piece, begins at the least direct gap of 5.20 eV.", "Some polarisation reaches 1 per μm at 5.90 eV, and at 6.05 eV all of them do, a spread of 0.16 eV. By axis, it is first reached at 5.90 eV along a, 5.90 eV along b and 6.05 eV along c.", "Up to 12 eV, the mean ε₂, smoothed by 0.1 eV, has a peak of 3.6 at 10.3 eV."]}, "run_times": {"this_property": ["HSE06 single point with band energies (72 atoms, 8 k-points, bands at 5 k-points, spin-polarised): 3.0 min on 32 vCPUs (Intel Xeon).", "r²SCAN+U single point with independent-particle optics (72 atoms, 60 k-points, 30-point k-mesh for the optics, 513 bands, k·p interpolation between the k-points, spin-polarised): 6.5 min on 16 vCPUs (Intel Xeon).", "r²SCAN+U single point with independent-particle optics (72 atoms, 60 k-points, 1 k-point for the optics, 194 empty bands, spin-polarised): 7.1 min on 16 vCPUs (Intel Xeon).", "Together these used 5.2 vCPU-hours."]}}